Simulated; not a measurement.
{"film": "amorphous InGaZnO₄ (cooled at 3 K/ps)", "defect": "one added O", "series": "Added O atoms in amorphous InGaZnO₄ (cooled at 3 K/ps), from site to site", "method": "Plane-wave PAW DFT in our DFT code, at the one k-point (¼, ¼, ¼) and at the film's own fixed lattice. r²SCAN found the structures, with the middle of a smooth cutoff at 330 eV in the searches and then at 540 eV. HSE06, DD-PBE0 and HISS are single points at those structures, at 510 eV. DD-PBE0 has 1/ε∞ = 0.275 of exact exchange, by the film's calculated ε∞, and HISS is a double range-separated hybrid. An even number of electrons was relaxed without spin, and then tested for a lower magnetic state in r²SCAN, but in the hybrids only at a peroxide's saddles with a narrow gap. \"HSE06, relaxed\" is no single point, but has each structure converged again in HSE06. At each charge DFT relaxed starting structures about the site. Where a first round of those gave a form of the wanted sort, with an even number of electrons, a learned potential proposed more. The lowest form of that sort was taken, which needn't be the lowest in the cell. Where hops were searched, it then settled, step by step, into any lower minimum that it reaches with its charge kept, either over less than 0.2 eV or, if that minimum is no hop away, by a way no higher than its lowest hop. The film wasn't annealed about it. At −2 the added O is an oxide ion like the rest, and is taken to be the one that is left over when all O are matched to the perfect film's sites by the least movement. At 0 two O are bonded, as a peroxide. The first starts lay within about 3.5 Å of the chosen O, and were followed wherever they relaxed to. The charge −1, which has one hole within 4.2 Å of the added O, was searched from their forms. A single hole counts as trapped if two atoms have at least 0.45 of its spin in r²SCAN, by Hirshfeld's moments. r²SCAN tends to spread a hole, and to distort the film too little about it. It may find none where a hybrid would, and the hybrids' single points may bind one too weakly. That, or a missed form, would make the correlation energy U too low. So a hole was also relaxed in HSE06 directly, with the metals pushed back from one O near the defect, and the spin set there. It began from r²SCAN's lowest minimum, or from the form with no hole, and r²SCAN's starts may include its result. In \"HSE06, relaxed\", levels and comparisons between sites take the lower of the two forms, unless that hole went over 4.2 Å away. Where it's over 0.1 eV the lower, those comparisons leave out the other methods' values that involve this charge, as a film's means always do. They leave out those values in every method where HSE06's hole didn't stay at the defect, and r²SCAN's lies over 0.2 eV above one that spread or went elsewhere. A formation energy has the Fermi level at the same method's conduction edge, counts O from ½O₂ at rest, and has Kumagai and Oba's correction for a charge's images. A level (q/q′) is the Fermi level at which those charges' lowest forms tie. Unless they say otherwise, levels are counted from the same method's conduction edge in the perfect cell, with its atoms at rest, so a positive one is in the band. The valence edge is that cell's highest filled level, and a level under it means that the holes would rather be in the band. Two charges' forms may lie at different places, and what is calculated from both then includes the energy of that move. The edges are from a 2×2×2 mesh through Γ. Electrons that spread over more than a quarter of the atoms are the band's, and give no value. Atoms' charges and spins, lengths and harmonic wavenumbers are r²SCAN's, the last with all but the defect's own atoms held. A free energy adds the ideal gases, those atoms' modes and an O₂'s spin states, less the chosen O's three modes for each O of the film that those atoms include or replace, and no other change in the film's vibrations or edges. To see whether the glass itself had relaxed, each of r²SCAN's forms was undone and relaxed, which can miss a gain. A form one hop away wasn't, and may include one. It's the end of a hop that was recorded, and others may end lower. In, Ga and Zn count as bonded to O, F or N within 2.65, 2.35 and 2.5 Å, and to Cl within 0.35 more. Two anions are bonded within 2.1 Å, or 2.3 with Cl. A metal's count of O leaves out an added O₂. Its bond to O is broken or made if it passes that length by 0.15 Å on both sides. Coordinates are in Å from the middle of the defect's anions, or from the O that has most of a lone hole, as are a form's distances to the chosen site and to other forms. The film's change leaves out any atom that is added or taken out, with its bonds.", "film's_making": "The film is modelled by 8 cubic, periodic and stoichiometric cells of 168 atoms, with no surface and no hydrogen of their own. A learned potential cooled each from a melt, at 3 K/ps from 1,900 to 700 K, at no pressure. r²SCAN relaxed the cells to zero pressure, though a cube keeps a shear stress of about 1 GPa, and aged them: it put a vacancy (neutral, and +2) or a proton at each O, or a hydride beside each metal atom, relaxed, undid that and relaxed again, and kept any form that was over 0.04 eV lower with no O–O or metal–metal bond. A wider search can still find lower ones. A sputtered or ALD film isn't made so, and its structure may differ.", "known_errors": "At 30 sites of ten such defects in three compositions, r²SCAN's search was repeated with up to twice the starts and other random shakes. Of their 55 forms, 51 kept their energy within 0.05 eV. The other four differed by 0.3 to 0.5 eV (20 to 35% of r²SCAN's mean gap), two each way, so a search can miss a lower form. In cells four times as large, relaxed again in r²SCAN at the lower cutoff and with no new search, 55 formation energies moved by 0.13 eV, and 39 levels by 0.12 (root mean squares; both about 9% of that gap). Those of charged added O, of two holes and of two trapped electrons moved by up to 0.5. At the same structures, 16 r²SCAN levels differed in VASP by 0.04 eV, and 47 formation energies by 0.08 (root mean squares; 3 and 6% of that gap). From each method's conduction edge, 27 two-electron levels of added O, and of N, F or Cl in an O's place, lay on average 0.60 eV higher in r²SCAN than in the RPA with G₀W₀'s edge, and 0.42 higher in HSE06 (20 and 14% of G₀W₀'s gap). DD-PBE0's and HISS's differed from the RPA's by 2 and 4% of it (root mean squares).", "lab_check": "No energy or level of this defect in an amorphous film was compared with a measurement, so those and their trends with composition are unchecked. We found no sound measured energy of a peroxide of In, Ga or Zn. In crystals, the enthalpies of making Li₂O₂, SrO₂ and BaO₂ from their metals' oxides and O₂ were compared with measured ones, at 298 K and with r²SCAN's harmonic modes. HSE06's were too high by 0.29 eV for each added O (a root mean square; 49% of their size), which misses our bar of 0.2 eV, DD-PBE0's by 49%, HISS's by 41% and r²SCAN's by 27%. HSE06's changes between metals were off by 17% of the measured changes, within our bar of 50%. HSE06's gap of amorphous InGaZnO₄ is 21% under measured ones, and DD-PBE0's and HISS's are 8 to 9% over.", "cell": {"atoms": "In24 Ga24 Zn24 O96", "side_Å": 12.9, "film's_density_g/cm³": 5.88}, "site": "cell 6, site 148, an O that was chosen at random, apart from its cell's others", "cell's_gap_eV": {"r²SCAN": 1.44, "HSE06": 2.57, "DD-PBE0": 3.51, "HISS": 3.5, "HSE06, relaxed": 2.64}, "calculated_static_permittivity_in_the_correction": 12.8, "charges": [{"charge": "0", "starting_structures": "51", "it_is": "a peroxide ion", "bonds": ["O–O at 1.449 Å"], "its_anions": [{"atom": "O", "its_metals_(and_how_many_O_each_has)": "Ga at 1.92 Å (4 O), In at 2.22 Å (6 O)", "Bader_charge_e": -0.69}, {"atom": "O", "its_metals_(and_how_many_O_each_has)": "Ga at 1.94 Å (6 O), In at 2.14 Å (5 O)", "Bader_charge_e": -0.72}], "from_the_chosen_site_Å": 3.35, "film's_change": {"furthest_move": "O by 0.75 Å", "move_over_0.5_Å": "1 O", "bonds_broken": "2 In–O and 1 Ga–O", "bonds_made": "1 In–O and 1 Ga–O"}, "atoms_within_3.5_Å_xyz": "O -0.52 0.21 -0.46; O 0.52 -0.21 0.46; Ga 0.34 1.50 -1.60; Ga 1.39 -1.94 0.25; In -1.97 -1.45 -0.66; In 0.70 0.47 2.48; O 1.88 1.89 -0.65; O -0.44 -2.75 0.15; O 0.46 2.43 1.84; O 1.08 -1.72 2.33; O 1.50 -2.30 -1.65; O 0.80 0.63 -3.16; O -0.92 2.80 -1.69; O 3.19 -1.18 0.04; Zn 0.67 -1.26 -3.09; O -1.12 -2.04 -2.57; O -2.60 -1.65 1.60; O -3.26 0.10 -1.17; Zn 3.40 0.72 -0.24", "its_own_atoms'_wavenumbers_cm⁻¹": [956, 558, 519, 358, 220, 196], "formation_energy_eV": {"r²SCAN": 0.71, "HSE06": 0.81, "DD-PBE0": 0.79, "HISS": 0.7, "HSE06, relaxed": 0.8}, "to_add_for_a_free_energy_eV": {"against": "0.2 bar of O₂"}}, {"charge": "−1", "starting_structures": "7", "its_anions": [{"atom": "O", "its_metals_(and_how_many_O_each_has)": "Zn at 2.01 Å (6 O), Ga at 2.02 Å (5 O), Ga at 2.15 Å (5 O), Zn at 2.17 Å (5 O)", "Bader_charge_e": -1.16, "spin": 0.29}], "atoms_with_at_least_0.1_of_the_hole's_spin": [{"atom": "O", "its_metals_(and_how_many_O_each_has)": "Ga at 1.83 Å (5 O), Zn at 1.94 Å (6 O)", "Bader_charge_e": -0.98, "spin": 0.52, "is_the_defect's_own_atom": false}, {"atom": "O", "its_metals_(and_how_many_O_each_has)": "Zn at 2.01 Å (6 O), Ga at 2.02 Å (5 O), Ga at 2.15 Å (5 O), Zn at 2.17 Å (5 O)", "Bader_charge_e": -1.16, "spin": 0.29, "from_the_first_Å": 2.47, "is_the_defect's_own_atom": true}], "from_the_chosen_site_Å": 5.48, "film's_change": {"furthest_move": "Zn by 1.68 Å", "move_over_0.5_Å": "2 Zn, 4 O and 1 In", "bonds_broken": "2 Zn–O", "bonds_made": "4 Zn–O"}, "atoms_within_3.5_Å_xyz": "O 0.00 0.00 0.00; Zn -1.91 0.59 -0.23; Ga 1.01 -1.75 0.03; Ga 0.45 0.04 -2.10; Zn -0.50 -0.30 2.09; O -1.14 0.93 -1.98; O 0.42 -1.84 -1.78; O 0.18 -2.10 1.67; O 2.56 -0.74 0.46; O 0.78 2.63 0.91; O 2.14 1.00 -1.71; O -2.33 0.43 1.70; Ga 2.04 2.32 -0.37; O -1.93 2.82 0.20", "formation_energy_eV": {"r²SCAN": 0.37, "HSE06": 0.54, "DD-PBE0": 0.12, "HISS": 0.03, "HSE06, relaxed": 0.45}, "of_which_the_images'_correction_in_r²SCAN_eV": 0.15, "the_hole_as_it_relaxed_in_HSE06_directly,_with_that_method's_lengths_and_spins": {"its_anions": [{"atom": "O", "its_metals_(and_how_many_O_each_has)": "Ga at 2.02 Å (5 O), Zn at 2.03 Å (5 O), Ga at 2.10 Å (5 O), Zn at 2.13 Å (5 O)", "spin": 0.23}], "atoms_with_at_least_0.1_of_the_hole's_spin": [{"atom": "O", "its_metals_(and_how_many_O_each_has)": "Ga at 1.84 Å (5 O), Zn at 2.05 Å (5 O)", "spin": 0.7, "is_the_defect's_own_atom": false}, {"atom": "O", "its_metals_(and_how_many_O_each_has)": "Ga at 2.02 Å (5 O), Zn at 2.03 Å (5 O), Ga at 2.10 Å (5 O), Zn at 2.13 Å (5 O)", "spin": 0.23, "from_the_first_Å": 2.38, "is_the_defect's_own_atom": true}], "from_the_chosen_site_Å": 5.47, "from_the_other_charges'_forms_Å": {"0": 6.3, "−2": 0.1}, "film's_change": {"furthest_move": "Zn by 1.56 Å", "move_over_0.5_Å": "1 Zn, 4 O and 1 In", "bonds_broken": "1 Ga–O and 2 Zn–O", "bonds_made": "2 Zn–O"}, "formation_energy_eV": {"HSE06, relaxed": 0.45}}}, {"charge": "−2", "starting_structures": "48", "it_is": "an oxide ion", "its_anions": [{"atom": "O", "its_metals_(and_how_many_O_each_has)": "Ga at 1.92 Å (5 O), Zn at 2.02 Å (5 O), Ga at 2.04 Å (5 O), Zn at 2.06 Å (5 O)", "Bader_charge_e": -1.31}], "from_the_chosen_site_Å": 5.58, "film's_change": {"furthest_move": "O by 0.90 Å", "move_over_0.5_Å": "2 O", "bonds_broken": "1 Zn–O", "bonds_made": "1 Zn–O"}, "atoms_within_3.5_Å_xyz": "O 0.00 0.00 0.00; Ga 1.03 -1.62 -0.02; Zn -2.00 0.14 -0.25; Ga 0.24 0.28 -2.00; Zn -0.42 -0.17 2.01; O 0.31 -1.70 -1.83; O -1.35 1.24 -1.90; O 0.26 -2.03 1.67; O 2.61 -0.65 0.43; O -2.31 0.58 1.64; O 2.09 1.11 -1.71; O 0.75 2.74 0.82; Ga 2.05 2.45 -0.41", "its_own_atoms'_wavenumbers_cm⁻¹": [551, 470, 352], "highest_filled_Kohn–Sham_level,_where_it's_over_the_valence_edge_and_lies_at_the_defect,_from_the_conduction_edge_eV": {"r²SCAN": -0.65, "HSE06": -1.72, "DD-PBE0": -2.66, "HISS": -2.63, "HSE06, relaxed": -1.76}, "formation_energy_eV": {"r²SCAN": -0.26, "HSE06": -0.44, "DD-PBE0": -1.26, "HISS": -1.36, "HSE06, relaxed": -0.5}, "of_which_the_images'_correction_in_r²SCAN_eV": 0.48, "to_add_for_a_free_energy_eV": {"against": "0.2 bar of O₂", "100 °C": 0.39}}], "between_the_charges'_forms_in_r²SCAN_Å": {"0 and −1": 6.3, "0 and −2": 6.3, "−1 and −2": 0.1}, "levels_from_the_conduction_edge_eV": {"(0/−2)": {"r²SCAN": -0.48, "HSE06": -0.63, "DD-PBE0": -1.03, "HISS": -1.03, "HSE06, relaxed": -0.65}, "(0/−1)": {"r²SCAN": -0.33, "HSE06": -0.27, "DD-PBE0": -0.67, "HISS": -0.67, "HSE06, relaxed": -0.35}, "(−1/−2)": {"r²SCAN": -0.63, "HSE06": -0.98, "DD-PBE0": -1.38, "HISS": -1.4, "HSE06, relaxed": -0.95}}, "those_levels_over_the_valence_edge_eV": {"(0/−2)": {"r²SCAN": 0.96, "HSE06": 1.94, "DD-PBE0": 2.48, "HISS": 2.46, "HSE06, relaxed": 1.99}, "(0/−1)": {"r²SCAN": 1.1, "HSE06": 2.3, "DD-PBE0": 2.84, "HISS": 2.83, "HSE06, relaxed": 2.29}, "(−1/−2)": {"r²SCAN": 0.81, "HSE06": 1.59, "DD-PBE0": 2.13, "HISS": 2.1, "HSE06, relaxed": 1.69}}, "correlation_energy_U,_the_second_electron's_level_less_the_first's_eV": {"r²SCAN": -0.29, "HSE06": -0.71, "DD-PBE0": -0.71, "HISS": -0.73, "HSE06, relaxed": -0.6}, "stablest_of_these_charges_at_the_conduction_edge,_before_any_hop": {"r²SCAN": "−2", "HSE06": "−2", "DD-PBE0": "−2", "HISS": "−2", "HSE06, relaxed": "−2"}, "those_methods_agree_on_it": true, "note_on_the_runs": "A run of rough relaxations has up to four, with the time of all and the steps of the longest.", "run_times": ["rough r²SCAN relaxations of a search, in our DFT code, 38 runs (168 to 169 atoms): 111 to 1,338 s each on 4 vCPUs (AMD EPYC, Intel Xeon).", "relaxations with a learned potential, and not DFT, 2 runs (169 atoms): 7 s each on one shared H100.", "r²SCAN relaxation and single point, in our DFT code, 6 runs (168 to 169 atoms): 199 to 1,269 s each on 8 vCPUs (AMD EPYC, Intel Xeon).", "single points in HSE06, DD-PBE0, HISS, with the search for lower states, in our DFT code, 3 runs (169 atoms): 51 to 156 s each on one H100.", "HSE06 relaxation and single point, in our DFT code, 4 runs (169 atoms): 24 to 62 s each on one H100.", "r²SCAN force constants by finite differences, in our DFT code, 3 runs (168 to 169 atoms): 191 to 1,345 s each on 8 vCPUs (AMD EPYC, Intel Xeon).", "the molecule O₂ in each method, in our DFT code (2 atoms): 256 s on 8 vCPUs (AMD EPYC).", "rough r²SCAN relaxations of a search, in our DFT code (168 atoms): 52 s on 8 vCPUs (AMD EPYC).", "single points in HSE06, DD-PBE0, HISS, with the search for lower states, in our DFT code (168 atoms): 43 s on one H200.", "HSE06 relaxation and single point, in our DFT code (168 atoms): 27 s on one H200.", "single points in r²SCAN, HSE06, DD-PBE0, HISS, with the search for lower states, in our DFT code (168 atoms): 142 s on one H200.", "single points in HSE06, with the search for lower states, in our DFT code (168 atoms): 34 s on one H200."]}